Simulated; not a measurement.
{"material": "amorphous La₀.₇Al₀.₃O₀.₉₁N₀.₃₉ on monolayer MoTe₂", "family": "amorphous insulators on monolayer channels", "design": {"channel": "MoTe2", "host": "La", "guest": "Al", "share": 0.3, "nitrogen": 0.3}, "what": "one cell of amorphous La₀.₇Al₀.₃O₀.₉₁N₀.₃₉", "formula": "Al13La30N17O39", "method": "Quenched from the melt with the learned potential PET-MAD, which also gave the vibrations, and relaxed with its cell in r²SCAN (our DFT code). The gap with vibrations is from one snapshot, so its difference from the gap at rest is noisy. A gap is at Γ. It passes over one filled level for every 20 anions, and up to as many empty ones that are spread over fewer than ten atoms. The optical permittivity is from r²SCAN in VASP.", "check_against_measurements": {"summary": "This method failed its check, against 20 barriers for holes by photoemission on MoS₂ and WS₂ of one or more layers. A change of insulator was 1.31 eV off (root mean square), where 0.5 was allowed and predicting no change gives 1.28. The values were 1.0 eV off, and the worst, one each of TiO₂ and ZnO, 2.5 eV. Three changes of channel on silica were 0.95 eV off, against 0.57. Six conduction edges by internal photoemission were from 0.4 eV too low to 1.4 eV too high. These figures are from before hydrogen was tethered to the anions in the melt. The channel's gap, which the barrier for electrons subtracts, is unchecked, as are the density, the permittivity and the bonds.", "properties": {}}, "caveats": ["By our own rule, a cell is partly crystallised if its cations' strongest Bragg peak is over half a perfect crystal's. Glassy ones have 0.15 to 0.4 of it, and some lie between.", "The hybrid's gaps of these glasses can miss those of real films by about 2 eV either way. Silica's is 9.9 eV against a measured 8.9 (Afanas'ev and Stesmans, 2000)."], "quench_ps": 13.8, "partly_crystallised": false, "density_g_cm3": 5.317, "optical_permittivity_zz": 4.42, "gap_ev": {"r2scan": 2.469, "hse06": 3.24, "dielectric_dependent_pbe0": 3.795, "dielectric_dependent_pbe0_with_vibrations": 3.603}, "cations": {"Al": {"anions_around": 4.0, "median_bond_angstrom": 1.818}, "La": {"anions_around": 6.0, "median_bond_angstrom": 2.494}}, "largest_force_left_ev_angstrom": 0.05, "structure_from_learned_potential": {"lattice_angstrom": [[11.845, 0.0, 0.0], [0.0, 11.845, 0.0], [0.0, 0.0, 11.845]], "sites_fractional": [["O", 0.4407, 0.8015, 0.6009], ["Al", 0.6863, 0.9375, 0.398], ["La", 0.7646, 0.0275, 0.9093], ["Al", 0.9829, 0.2239, 0.4257], ["O", 0.9192, 0.9077, 0.89], ["O", 0.8013, 0.8908, 0.4899], ["La", 0.236, 0.3362, 0.463], ["Al", 0.5262, 0.1526, 0.8061], ["Al", 0.1437, 0.4888, 0.9623], ["La", 0.4445, 0.6283, 0.0186], ["O", 0.6096, 0.0328, 0.493], ["N", 0.7358, 0.7274, 0.9922], ["La", 0.3166, 0.3036, 0.8598], ["La", 0.1844, 0.7402, 0.8428], ["O", 0.3507, 0.1602, 0.4958], ["O", 0.8514, 0.4684, 0.1683], ["O", 0.3828, 0.7321, 0.8652], ["O", 0.7734, 0.4674, 0.3971], ["La", 0.9663, 0.4986, 0.3131], ["N", 0.9408, 0.0676, 0.6659], ["La", 0.6494, 0.8441, 0.1533], ["Al", 0.6941, 0.5761, 0.9778], ["O", 0.6138, 0.8843, 0.8467], ["O", 0.1242, 0.8386, 0.0298], ["N", 0.6742, 0.3091, 0.59], ["La", 0.0266, 0.2517, 0.7013], ["O", 0.8702, 0.3016, 0.8111], ["La", 0.688, 0.393, 0.7767], ["O", 0.7982, 0.5045, 0.6344], ["La", 0.4473, 0.762, 0.4003], ["N", 0.3993, 0.5898, 0.2676], ["O", 0.5273, 0.5881, 0.5048], ["La", 0.952, 0.8356, 0.3589], ["O", 0.0932, 0.4656, 0.5927], ["La", 0.739, 0.6638, 0.5005], ["N", 0.5917, 0.5998, 0.8521], ["N", 0.6329, 0.7959, 0.3591], ["La", 0.4603, 0.0891, 0.3519], ["O", 0.4445, 0.8144, 0.0902], ["La", 0.5752, 0.9235, 0.6543], ["N", 0.4448, 0.0614, 0.7144], ["La", 0.4135, 0.9304, 0.9108], ["La", 0.9111, 0.8607, 0.6851], ["O", 0.7323, 0.7562, 0.7047], ["La", 0.1202, 0.6725, 0.5333], ["N", 0.2335, 0.9282, 0.8112], ["Al", 0.6291, 0.1253, 0.1494], ["O", 0.3043, 0.2735, 0.0562], ["O", 0.9794, 0.2758, 0.289], ["Al", 0.2055, 0.4788, 0.6883], ["O", 0.4543, 0.1406, 0.9356], ["N", 0.0253, 0.7057, 0.7067], ["La", 0.2639, 0.0376, 0.6482], ["N", 0.4419, 0.3652, 0.3903], ["O", 0.607, 0.5078, 0.0836], ["N", 0.7473, 0.2277, 0.123], ["O", 0.8733, 0.8778, 0.1775], ["N", 0.2806, 0.0336, 0.0742], ["N", 0.491, 0.1915, 0.1794], ["Al", 0.7822, 0.3979, 0.5288], ["N", 0.1042, 0.1786, 0.5117], ["N", 0.9288, 0.6634, 0.4313], ["O", 0.803, 0.4939, 0.9173], ["O", 0.1867, 0.1742, 0.7911], ["O", 0.8965, 0.3006, 0.5188], ["La", 0.9361, 0.762, 0.0248], ["La", 0.8868, 0.3341, 0.0126], ["La", 0.9463, 0.5421, 0.7661], ["La", 0.1354, 0.2481, 0.16], ["N", 0.201, 0.4188, 0.2751], ["Al", 0.3884, 0.147, 0.0706], ["La", 0.2672, 0.8628, 0.1706], ["O", 0.0524, 0.6045, 0.9466], ["Al", 0.2461, 0.5696, 0.3082], ["O", 0.3174, 0.3864, 0.66], ["Al", 0.0185, 0.0456, 0.5313], ["O", 0.508, 0.3008, 0.7849], ["Al", 0.6711, 0.7427, 0.8457], ["La", 0.7681, 0.136, 0.5803], ["O", 0.6367, 0.0147, 0.0452], ["La", 0.6863, 0.3946, 0.2275], ["N", 0.6776, 0.0293, 0.2703], ["O", 0.6701, 0.1214, 0.7729], ["O", 0.9216, 0.0838, 0.4155], ["O", 0.1445, 0.6801, 0.3064], ["O", 0.3631, 0.9246, 0.3312], ["O", 0.2884, 0.5577, 0.4597], ["La", 0.4504, 0.6319, 0.699], ["O", 0.9903, 0.1469, 0.06], ["O", 0.1413, 0.433, 0.8166], ["O", 0.2905, 0.5062, 0.9822], ["La", 0.8685, 0.0903, 0.2148], ["La", 0.3957, 0.3921, 0.1919], ["Al", 0.433, 0.5166, 0.4128], ["O", 0.064, 0.9038, 0.5162], ["La", 0.1146, 0.0211, 0.9366], ["O", 0.2537, 0.6169, 0.694], ["O", 0.0781, 0.3798, 0.0365], ["La", 0.4816, 0.2806, 0.5782]]}, "structure_after_r2scan": {"lattice_angstrom": [[12.097, 0.235, 0.093], [0.235, 11.844, -0.2], [0.093, -0.2, 11.736]], "sites_fractional": [["O", 0.4323, 0.8204, 0.5813], ["Al", 0.6748, 0.9595, 0.3956], ["La", 0.8153, 0.0879, 0.8995], ["Al", 0.9917, 0.213, 0.4285], ["O", 0.9302, 0.9211, 0.8876], ["O", 0.777, 0.9261, 0.5049], ["La", 0.24, 0.3235, 0.4632], ["Al", 0.5328, 0.1385, 0.8069], ["Al", 0.1465, 0.4895, 0.9631], ["La", 0.4417, 0.6251, 0.0291], ["O", 0.5924, 0.0604, 0.4883], ["N", 0.7348, 0.7388, 0.9742], ["La", 0.3178, 0.2961, 0.8492], ["La", 0.1775, 0.7341, 0.848], ["O", 0.3483, 0.1567, 0.4888], ["O", 0.8568, 0.486, 0.1867], ["O", 0.3653, 0.7218, 0.8831], ["O", 0.7752, 0.4703, 0.4138], ["La", 0.9681, 0.5018, 0.3352], ["N", 0.9421, 0.0688, 0.674], ["La", 0.6582, 0.8661, 0.1383], ["Al", 0.6974, 0.5869, 0.973], ["O", 0.5513, 0.829, 0.8056], ["O", 0.1209, 0.8463, 0.0301], ["N", 0.6786, 0.3085, 0.595], ["La", 0.0271, 0.2497, 0.7053], ["O", 0.8577, 0.2746, 0.8315], ["La", 0.6828, 0.3959, 0.7846], ["O", 0.8024, 0.4986, 0.6458], ["La", 0.4544, 0.76, 0.3824], ["N", 0.3927, 0.5804, 0.2709], ["O", 0.5185, 0.5941, 0.5015], ["La", 0.9161, 0.8445, 0.3705], ["O", 0.0945, 0.4668, 0.594], ["La", 0.7332, 0.6538, 0.5153], ["N", 0.5972, 0.5911, 0.8447], ["N", 0.634, 0.8155, 0.3534], ["La", 0.4528, 0.0817, 0.3395], ["O", 0.4511, 0.8172, 0.0977], ["La", 0.5784, 0.9264, 0.6393], ["N", 0.4419, 0.0631, 0.7103], ["La", 0.4024, 0.9216, 0.8986], ["La", 0.9069, 0.8612, 0.691], ["O", 0.7368, 0.7577, 0.6999], ["La", 0.1175, 0.677, 0.5337], ["N", 0.2318, 0.9185, 0.8006], ["Al", 0.638, 0.1423, 0.1487], ["O", 0.3138, 0.2717, 0.0468], ["O", 0.9942, 0.264, 0.2919], ["Al", 0.2113, 0.479, 0.6829], ["O", 0.4637, 0.1169, 0.9359], ["N", 0.0216, 0.7059, 0.7143], ["La", 0.2746, 0.0263, 0.6338], ["N", 0.4486, 0.3582, 0.3948], ["O", 0.6183, 0.5316, 0.0866], ["N", 0.7446, 0.2549, 0.1413], ["O", 0.8712, 0.8768, 0.1785], ["N", 0.2743, 0.0432, 0.0767], ["N", 0.4901, 0.1789, 0.1721], ["Al", 0.7864, 0.3919, 0.5381], ["N", 0.106, 0.166, 0.5207], ["N", 0.9143, 0.6739, 0.4502], ["O", 0.8078, 0.4971, 0.919], ["O", 0.183, 0.1724, 0.7919], ["O", 0.9027, 0.2966, 0.5206], ["La", 0.9352, 0.7735, 0.0179], ["La", 0.8892, 0.3539, 0.0288], ["La", 0.9529, 0.5433, 0.7654], ["La", 0.1438, 0.248, 0.1501], ["N", 0.2185, 0.3931, 0.2713], ["Al", 0.3902, 0.1413, 0.0643], ["La", 0.267, 0.8748, 0.1637], ["O", 0.0506, 0.6049, 0.9519], ["Al", 0.2449, 0.5466, 0.3115], ["O", 0.3173, 0.3748, 0.6563], ["Al", 0.0219, 0.0381, 0.5382], ["O", 0.5153, 0.2876, 0.7924], ["Al", 0.6637, 0.7347, 0.8322], ["La", 0.7743, 0.1319, 0.5785], ["O", 0.6893, 0.0393, 0.0389], ["La", 0.6861, 0.4252, 0.2401], ["N", 0.6828, 0.0447, 0.2687], ["O", 0.6702, 0.0902, 0.7641], ["O", 0.931, 0.0755, 0.416], ["O", 0.1233, 0.6328, 0.3206], ["O", 0.3466, 0.9211, 0.3343], ["O", 0.2827, 0.5408, 0.4627], ["La", 0.4459, 0.6617, 0.7013], ["O", 0.971, 0.1483, 0.0434], ["O", 0.1489, 0.4372, 0.8141], ["O", 0.2874, 0.5088, 0.9895], ["La", 0.8673, 0.1005, 0.2097], ["La", 0.4049, 0.3793, 0.1924], ["Al", 0.4274, 0.5107, 0.4199], ["O", 0.0536, 0.8914, 0.5179], ["La", 0.1148, 0.0222, 0.9262], ["O", 0.2569, 0.617, 0.6899], ["O", 0.0816, 0.3798, 0.0308], ["La", 0.493, 0.2626, 0.5743]]}, "run_times": ["r²SCAN and HSE06 on the channel in our DFT code, 2 runs (3 to 12 atoms): 17 to 235 s each on 16 vCPUs (AMD EPYC, Intel Xeon).", "melt, quench and vibrations of the glass with PET-MAD, 6 runs (99 atoms): 1,739 to 2,345 s each on 4 vCPUs (AMD EPYC).", "r²SCAN relaxation of the glass in our DFT code, 6 runs (99 atoms): 188 to 431 s each on 16 vCPUs (AMD EPYC).", "levels of the glass in our DFT code, once with HSE06 and twice with dielectric-dependent PBE0, 6 runs (99 atoms): 230 to 363 s each on 16 vCPUs (AMD EPYC).", "melt and quench of the film with PET-MAD, 16 runs (150 atoms): 1,892 to 2,724 s each on 4 vCPUs (AMD EPYC).", "relaxation of the sheet on the film with PET-MAD and D3, 16 runs (186 atoms): 389 to 907 s each on 4 vCPUs (AMD EPYC).", "r²SCAN+rVV10 relaxation of the stack in our DFT code, 16 runs (186 atoms): 154 to 288 s each on 16 vCPUs (AMD EPYC, Intel Xeon)."]}